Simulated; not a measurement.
{"subject": "A step of wet etching: the Ge–Si bond of Ge(OH)₂–Si on an edge of a ten-atom cage cut from silicon and capped with H, as on a (100) face, with Si elsewhere, attacked in water by peracetic acid, as an oxidant, with 3 further water molecules", "context": "The cluster is a free molecule that stands for one site of SiGe, with no lattice to hold it. The etchant is met in mixtures of HF, H₂O₂ and acetic acid. Clusters and etchants are crossed systematically, so this needn't be a workable etch, and one step's rate isn't a film's etch rate.", "cluster_smiles": "[OH][Ge:1]1([OH])[SiH]2[SiH2][SiH]3[SiH2][SiH]([SiH2]2)[SiH2][SiH:2]1[SiH2]3", "etchant_smiles": "[OH:3][O:4]C(C)=O", "numbered_atoms": "1 is the centre, 2 leaves it, and 3 or an atom like it attacks, and parts from 4. Protons on N, O, S and halogens are free to move, so the names are of the starting forms.", "total_charge": 0, "method": {"search": "A learned potential (OrbMol-v2), with a correction for the solvent that we fitted to DFT, searched at random for the complexes, intermediates and saddles, with protons passing directly or by way of the other molecules. It kept only paths on which the named etchant breaks the named bond, though a water may bind the centre too, and which leave the cluster's other bonds whole. So an attack by another of the molecules, on another bond or on a capping group may be faster. Most of that search ran on a quicker network that we taught to copy the potential, which then refined the lowest. All structures are closed shells, so no path by way of radicals, or of the solid's own electrons and holes, was searched.", "structures_and_vibrations": "B3LYP-D4 in PySCF, in a C-PCM continuum of water with SMD's radii (but at least 2 Å for metals), then converged the lowest candidates, followed each saddle downhill to both its ends by relaxations in short steps, and gave the vibrations, by differences of its forces. Its basis is def2-SVP on H to F, and def2-TZVP on heavier atoms without the main groups' f functions, with diffuse functions on N, chalcogens and halogens. Every structure, vibration and energy here is from DFT or beyond. ", "energies": "Final energies are single points by PySCF, in the def2-TZVPD basis with density fitting, in SMD's continuum of water at 25 °C, with SMD18's radii for Br and I and at least 2 Å for each metal. Elements past Kr have def2's scalar-relativistic core potentials, and there is no other relativity, no spin–orbit coupling and no counterpoise correction. The second continuum is C-PCM, with 1.2 times the van der Waals radii (1.32 Å for H, and at least 2.4 Å for metals) and no surface tensions. The values in a vacuum are on the same structures. There most ions with two or more negative charges don't bind their last electrons, which only the basis holds in.", "charges_and_bond_orders": "Charges, Wiberg's bond orders (both in intrinsic atomic orbitals) and frontier levels are ωB97M-V's in SMD. Atoms are numbered by their lines in that point's own structure, and angles are in degrees.", "free_energies": "A free energy adds to each method's energy the zero-point and thermal terms of a rigid rotor and harmonic oscillator, with Grimme's free-rotor entropy for soft modes, at 1 mol/L. Each state is the lowest arrangement that was found for it, with no symmetry number or entropy of conformers, so values are for one bond. Changes of conformer and of hydrogen bonds, the moves of protons away from an intermediate's centre or within the reactants' and products' complexes, and a metal's uptake of water are all taken to be fast.", "barriers_and_rates": "The barrier is the largest rise in free energy along the path, from the separate reactants, their complex, or any intermediate that is reached before that rise's top. B3LYP-D4, with estimated thermal terms, judges which minima off the path are so reached. But where such a minimum seemed deep enough to raise the barrier, and its way in lay within about 30 kJ/mol of that top, ωB97M-V at 25 °C settles it for all methods. Every method's barrier is along the path that is lowest by ωB97M-V, which needn't be its own lowest. Rates are Eyring's, with no tunnelling or recrossing. The continuum is that of pure water at 25 °C at every temperature, which is a rough stand-in for a hot or concentrated bath, and its own entropy is counted in the energy. Bringing molecules together costs a gas's entropy here, so a barrier from the separate reactants probably grows too fast with temperature, by roughly 15 kJ/mol in 100 K, and these rates give no reliable activation energy."}, "known_errors": "These calculations missed their check against measurements, in every method. On 31 measured rates of molecules in water, ωB97M-V's barriers are 13 kJ/mol (17%) off on average, which is over a hundredfold in rate. It orders 49 of 53 clearly different pairs of molecules' rates rightly, but its differences are about as far off as the measured ones are large. Against 19 etch rates of Si, Ge and their compounds, each taken as one site's barrier, it's 27 kJ/mol (30%) off, and orders only 16 of 21 clear pairs rightly, so it doesn't predict selectivities. Its 22 activation energies are 30 kJ/mol (51%) too low on average. No molecule tested an oxidation, fluoride's attack on Si, or any bond of Si or Ge but Si–O, and nothing tested HfO₂, ZrO₂, a low-k film or any III–V compound but AlN. For bonds of Ge, ωB97M-V rightly makes SiGe slower than Si in TMAH, but with a barrier 40 kJ/mol (46%) too high. That of Ge in H₂O₂ is 57 (83%) too high, which wrongly makes it slower than Si there, though it really etches far faster. In our oxidations by peroxides, ωB97M-V is on average 14 kJ/mol (about 12% of the barrier) above CCSD(T) at 100 highest saddles whose O–O is over 1.7 Å, by up to 49, but on average level with it at 292 shorter ones. So a barrier with a long O–O is probably too high, and its choice between two mechanisms with unlike O–O lengths is unreliable. The products' complex is the lowest oxidised form that was found, which may lie further steps beyond the last saddle. In our own tests, three new searches in place of the one, with an earlier and less thorough way of following them up, moved 102 barriers by 4 kJ/mol (6%) on average, 13 of them by over 10, and by at most 26. Converging and vibrating the structures again in a triple-zeta basis on every atom moved 21 smaller cases' barriers by 1.2 kJ/mol (1.4%) on average, and by at most 4. The forces leave out the grid's response. Adding it, on a finer grid, moved 34 structures' free energies by 0.3 kJ/mol on average (0.4% of a typical barrier), and by at most 3.", "separate_reactants": {"about": "The zero of every level is the cluster alone at 1 mol/L, and the etchant together with its waters at 1 mol/L, each in the continuum.", "cluster": {"centre": "Ge2", "centre's_charge": 0.92, "centre's_neighbours": [{"atoms": "Ge2–Si11", "group": "SiH(Si)(Si), which leaves", "length_ang": 2.41, "bond_order": 0.92, "charge": 0.02}, {"atoms": "Ge2–O1", "group": "OH", "length_ang": 1.831, "bond_order": 0.72, "charge": -0.89, "hydrogen_bonds_accepted": 0, "angle_from_the_leaving_atom": 111}, {"atoms": "Ge2–O3", "group": "OH", "length_ang": 1.819, "bond_order": 0.77, "charge": -0.87, "hydrogen_bonds_accepted": 0, "angle_from_the_leaving_atom": 113}, {"atoms": "Ge2–Si4", "group": "SiH(Si)(Si)", "length_ang": 2.403, "bond_order": 0.93, "charge": 0.03, "angle_from_the_leaving_atom": 114}], "highest_filled_eV": -8.94, "lowest_empty_eV": 0.326}, "etchant_with_its_waters": {"molecules": "C₂H₄O₃ + 3 H₂O", "highest_filled_eV": -11.032}}, "mechanism": "oxidation in several steps", "lowest_path_found": [{"point": "the reactants' complex", "molecules": "GeSi₉H₁₆O₂ + C₂H₄O₃ + 3 H₂O", "free_energy_at_25_C_kJ_per_mol": {"ωB97M-V": 9.9, "PBE0-D3(BJ)": 7.3, "r²SCAN-D4": 8.8, "LC-ωPBE-D3(BJ)": 8.6, "ωB97M-V in C-PCM": 11.9}, "energy_without_thermal_terms_by_ωB97M-V_kJ_per_mol": -52.8, "centre": "Ge2", "centre's_charge": 0.86, "centre's_neighbours": [{"atoms": "Ge2–Si11", "group": "SiH(Si)(Si), which leaves", "length_ang": 2.401, "bond_order": 0.94, "charge": 0.04}, {"atoms": "Ge2–O1", "group": "OH", "length_ang": 1.83, "bond_order": 0.74, "charge": -0.83, "hydrogen_bonds_accepted": 1, "angle_from_the_leaving_atom": 110}, {"atoms": "Ge2–O3", "group": "OH", "length_ang": 1.828, "bond_order": 0.74, "charge": -0.83, "hydrogen_bonds_accepted": 1, "angle_from_the_leaving_atom": 108}, {"atoms": "Ge2–Si4", "group": "SiH(Si)(Si)", "length_ang": 2.402, "bond_order": 0.94, "charge": 0.05, "angle_from_the_leaving_atom": 115}]}, {"point": "saddle 1", "what": "Between the two ends of its descents, Si11–O13 forms.", "unstable_mode_per_cm": "94i", "that_mode_mostly_changes": ["Si11–O13"], "free_energy_at_25_C_kJ_per_mol": {"ωB97M-V": 92.0, "PBE0-D3(BJ)": 91.4, "r²SCAN-D4": 86.1, "LC-ωPBE-D3(BJ)": 94.7, "ωB97M-V in C-PCM": 104.7}, "energy_without_thermal_terms_by_ωB97M-V_kJ_per_mol": 36.0, "centre": "Ge2", "centre's_charge": 0.85, "centre's_neighbours": [{"atoms": "Ge2–Si11", "group": "SiH(Si)(Si), which leaves", "length_ang": 2.398, "bond_order": 0.94, "charge": 0.14}, {"atoms": "Ge2–O1", "group": "OH₂", "length_ang": 1.927, "bond_order": 0.56, "charge": -0.67, "hydrogen_bonds_accepted": 1, "angle_from_the_leaving_atom": 115}, {"atoms": "Ge2–O3", "group": "OH", "length_ang": 1.809, "bond_order": 0.81, "charge": -0.85, "hydrogen_bonds_accepted": 0, "angle_from_the_leaving_atom": 107}, {"atoms": "Ge2–Si4", "group": "SiH(Si)(Si)", "length_ang": 2.407, "bond_order": 0.94, "charge": 0.05, "angle_from_the_leaving_atom": 117}], "other_changing_bonds": [{"atoms": "Si11–O13", "length_ang": 2.795, "bond_order": 0.05}]}, {"point": "intermediate 1", "what": "an intermediate with the bond whole", "molecules": "GeSi₉C₂H₂₀O₅ + 3 H₂O", "free_energy_at_25_C_kJ_per_mol": {"ωB97M-V": 70.0, "PBE0-D3(BJ)": 72.3, "r²SCAN-D4": 62.5, "LC-ωPBE-D3(BJ)": 85.5, "ωB97M-V in C-PCM": 78.3}, "energy_without_thermal_terms_by_ωB97M-V_kJ_per_mol": 3.9, "centre": "Ge2", "centre's_charge": 0.77, "centre's_neighbours": [{"atoms": "Ge2–Si11", "group": "SiH(O)(Si)(Si), which leaves", "length_ang": 2.436, "bond_order": 0.83, "charge": 0.39}, {"atoms": "Ge2–O1", "group": "OH₂", "length_ang": 1.975, "bond_order": 0.51, "charge": -0.68, "hydrogen_bonds_accepted": 0, "angle_from_the_leaving_atom": 117}, {"atoms": "Ge2–O3", "group": "OH", "length_ang": 1.82, "bond_order": 0.79, "charge": -0.82, "hydrogen_bonds_accepted": 1, "angle_from_the_leaving_atom": 107}, {"atoms": "Ge2–Si4", "group": "SiH(Si)(Si)", "length_ang": 2.414, "bond_order": 0.93, "charge": 0.05, "angle_from_the_leaving_atom": 121}]}, {"point": "saddle 2", "what": "Between the two ends of its descents, Ge2–O13 forms, Ge2–Si11 breaks and O13–O14 breaks.", "unstable_mode_per_cm": "79i", "that_mode_mostly_changes": ["Ge2–O13", "Ge2–Si11", "O13–O14"], "free_energy_at_25_C_kJ_per_mol": {"ωB97M-V": 76.9, "PBE0-D3(BJ)": 77.2, "r²SCAN-D4": 58.0, "LC-ωPBE-D3(BJ)": 101.0, "ωB97M-V in C-PCM": 83.5}, "energy_without_thermal_terms_by_ωB97M-V_kJ_per_mol": 13.4, "centre": "Ge2", "centre's_charge": 0.71, "centre's_neighbours": [{"atoms": "Ge2–Si11", "group": "SiH(O)(Si)(Si), which leaves", "length_ang": 2.574, "bond_order": 0.64, "charge": 0.45}, {"atoms": "Ge2–O1", "group": "OH₂", "length_ang": 2.001, "bond_order": 0.5, "charge": -0.68, "hydrogen_bonds_accepted": 0, "angle_from_the_leaving_atom": 120}, {"atoms": "Ge2–O3", "group": "OH", "length_ang": 1.83, "bond_order": 0.78, "charge": -0.82, "hydrogen_bonds_accepted": 1, "angle_from_the_leaving_atom": 106}, {"atoms": "Ge2–Si4", "group": "SiH(Si)(Si)", "length_ang": 2.431, "bond_order": 0.92, "charge": 0.04, "angle_from_the_leaving_atom": 122}, {"atoms": "Ge2–O13", "group": "O(O)(Si)", "length_ang": 2.686, "bond_order": 0.11, "charge": -0.52, "hydrogen_bonds_accepted": 1, "angle_from_the_leaving_atom": 40}], "other_changing_bonds": [{"atoms": "Si11–O13", "length_ang": 1.815, "bond_order": 0.47}, {"atoms": "O13–O14", "length_ang": 1.5, "bond_order": 0.88}]}, {"point": "the products' complex", "molecules": "GeSi₉H₁₆O₃ + C₂H₄O₂ + 3 H₂O", "free_energy_at_25_C_kJ_per_mol": {"ωB97M-V": -429.0, "PBE0-D3(BJ)": -408.9, "r²SCAN-D4": -416.1, "LC-ωPBE-D3(BJ)": -425.3, "ωB97M-V in C-PCM": -424.1}, "energy_without_thermal_terms_by_ωB97M-V_kJ_per_mol": -493.8, "centre": "Ge2", "centre's_charge": 1.32, "centre's_neighbours": [{"atoms": "Ge2–Si11", "group": "SiH(O)(Si)(Si), which leaves", "length_ang": 3.222, "bond_order": 0, "charge": 0.68}, {"atoms": "Ge2–O1", "group": "OH", "length_ang": 1.794, "bond_order": 0.77, "charge": -0.84, "hydrogen_bonds_accepted": 1}, {"atoms": "Ge2–O3", "group": "O(Si)", "length_ang": 1.824, "bond_order": 0.66, "charge": -0.95, "hydrogen_bonds_accepted": 1}, {"atoms": "Ge2–Si4", "group": "SiH(Si)(Si)", "length_ang": 2.388, "bond_order": 0.91, "charge": 0.04}, {"atoms": "Ge2–O13", "group": "OH", "length_ang": 1.785, "bond_order": 0.81, "charge": -0.87, "hydrogen_bonds_accepted": 0}]}], "barrier": {"at_25_C_kJ_per_mol": {"ωB97M-V": 92.0, "PBE0-D3(BJ)": 91.4, "r²SCAN-D4": 86.1, "LC-ωPBE-D3(BJ)": 101.0, "ωB97M-V in C-PCM": 104.7}, "range_over_the_methods_kJ_per_mol": 18.6, "that_range_as_percent_of_ωB97M-V's_barrier": 20, "by_ωB97M-V_it_runs": "from the separate reactants to saddle 1", "its_parts_by_ωB97M-V_kJ_per_mol": {"energy_in_a_vacuum": 41.8, "the_continuum": -5.8, "zero_point_energy": 0.0, "thermal_enthalpy": 0.4, "minus_T_times_entropy": 55.6}, "the_same_rise_by_the_structures'_B3LYP-D4_kJ_per_mol": 83.8}, "rates": [{"celsius": 25, "barrier_by_ωB97M-V_kJ_per_mol": 92.0, "log10_of_the_rate_per_second_with_1_mol_per_L_of_etchant": {"ωB97M-V": -3.3, "PBE0-D3(BJ)": -3.2, "r²SCAN-D4": -2.3, "LC-ωPBE-D3(BJ)": -4.9, "ωB97M-V in C-PCM": -5.5}, "log10_of_the_dilute_rate_constant_from_the_separate_reactants_by_ωB97M-V_L_per_mol_s": -3.3}, {"celsius": 80, "barrier_by_ωB97M-V_kJ_per_mol": 102.9, "log10_of_the_rate_per_second_with_1_mol_per_L_of_etchant": {"ωB97M-V": -2.4, "PBE0-D3(BJ)": -2.3, "r²SCAN-D4": -1.5, "LC-ωPBE-D3(BJ)": -3.7, "ωB97M-V in C-PCM": -4.2}}], "another_path": {"mechanism": "oxidation in several steps", "points": ["the reactants' complex", {"point": "saddle 3", "what": "Between the two ends of its descents, Ge2–O13 forms, H42 moves from O18 to O1 and H45 moves from O20 to O18.", "unstable_mode_per_cm": "681i", "that_mode_mostly_changes": ["O20–H45", "O18–H45"], "free_energy_at_25_C_kJ_per_mol": {"ωB97M-V": 68.0, "PBE0-D3(BJ)": 67.7, "r²SCAN-D4": 53.7, "LC-ωPBE-D3(BJ)": 71.7, "ωB97M-V in C-PCM": 71.4}, "energy_without_thermal_terms_by_ωB97M-V_kJ_per_mol": 0.9, "centre": "Ge2", "centre's_charge": 0.87, "centre's_neighbours": [{"atoms": "Ge2–Si11", "group": "SiH(Si)(Si), which leaves", "length_ang": 2.4, "bond_order": 0.93, "charge": 0.05}, {"atoms": "Ge2–O1", "group": "OH", "length_ang": 1.956, "bond_order": 0.53, "charge": -0.84, "hydrogen_bonds_accepted": 1, "angle_from_the_leaving_atom": 100}, {"atoms": "Ge2–O3", "group": "OH", "length_ang": 1.848, "bond_order": 0.7, "charge": -0.83, "hydrogen_bonds_accepted": 1, "angle_from_the_leaving_atom": 116}, {"atoms": "Ge2–Si4", "group": "SiH(Si)(Si)", "length_ang": 2.418, "bond_order": 0.9, "charge": 0.04, "angle_from_the_leaving_atom": 115}, {"atoms": "Ge2–O13", "group": "O(O)", "length_ang": 2.181, "bond_order": 0.33, "charge": -0.53, "hydrogen_bonds_accepted": 1, "angle_from_the_leaving_atom": 97}], "other_changing_bonds": [{"atoms": "O1–H42", "length_ang": 1.482, "bond_order": 0.23}, {"atoms": "O18–H42", "length_ang": 1.051, "bond_order": 0.61}, {"atoms": "O18–H45", "length_ang": 1.178, "bond_order": 0.45}, {"atoms": "O20–H45", "length_ang": 1.25, "bond_order": 0.39}]}, {"point": "intermediate 2", "what": "an adduct", "molecules": "GeSi₉C₂H₂₀O₅ + 3 H₂O", "free_energy_at_25_C_kJ_per_mol": {"ωB97M-V": 19.6, "PBE0-D3(BJ)": 30.7, "r²SCAN-D4": 22.8, "LC-ωPBE-D3(BJ)": 27.9, "ωB97M-V in C-PCM": 19.6}, "energy_without_thermal_terms_by_ωB97M-V_kJ_per_mol": -49.6, "centre": "Ge2", "centre's_charge": 0.84, "centre's_neighbours": [{"atoms": "Ge2–Si11", "group": "SiH(Si)(Si), which leaves", "length_ang": 2.4, "bond_order": 0.92, "charge": 0.06}, {"atoms": "Ge2–O1", "group": "OH₂", "length_ang": 2.364, "bond_order": 0.23, "charge": -0.74, "hydrogen_bonds_accepted": 0, "angle_from_the_leaving_atom": 89}, {"atoms": "Ge2–O3", "group": "OH", "length_ang": 1.845, "bond_order": 0.71, "charge": -0.79, "hydrogen_bonds_accepted": 2, "angle_from_the_leaving_atom": 119}, {"atoms": "Ge2–Si4", "group": "SiH(Si)(Si)", "length_ang": 2.4, "bond_order": 0.93, "charge": 0.06, "angle_from_the_leaving_atom": 117}, {"atoms": "Ge2–O13", "group": "O(O)", "length_ang": 1.96, "bond_order": 0.53, "charge": -0.51, "hydrogen_bonds_accepted": 0, "angle_from_the_leaving_atom": 92}]}, {"point": "saddle 4", "what": "Between the two ends of its descents, Ge2–O14 forms, Si11–O13 forms, Ge2–Si11 breaks and O13–O14 breaks.", "unstable_mode_per_cm": "477i", "that_mode_mostly_changes": ["O13–O14", "Si11–O13"], "free_energy_at_25_C_kJ_per_mol": {"ωB97M-V": 92.8, "PBE0-D3(BJ)": 83.7, "r²SCAN-D4": 48.3, "LC-ωPBE-D3(BJ)": 120.5, "ωB97M-V in C-PCM": 89.6}, "energy_without_thermal_terms_by_ωB97M-V_kJ_per_mol": 25.8, "centre": "Ge2", "centre's_charge": 0.96, "centre's_neighbours": [{"atoms": "Ge2–Si11", "group": "SiH(O)(Si)(Si), which leaves", "length_ang": 2.498, "bond_order": 0.68, "charge": 0.13}, {"atoms": "Ge2–O1", "group": "OH₂", "length_ang": 2.105, "bond_order": 0.36, "charge": -0.71, "hydrogen_bonds_accepted": 0, "angle_from_the_leaving_atom": 92}, {"atoms": "Ge2–O3", "group": "OH", "length_ang": 1.816, "bond_order": 0.74, "charge": -0.83, "hydrogen_bonds_accepted": 1, "angle_from_the_leaving_atom": 125}, {"atoms": "Ge2–Si4", "group": "SiH(Si)(Si)", "length_ang": 2.396, "bond_order": 0.92, "charge": 0.05, "angle_from_the_leaving_atom": 115}, {"atoms": "Ge2–O13", "group": "O(O)(Si)", "length_ang": 1.91, "bond_order": 0.59, "charge": -0.54, "hydrogen_bonds_accepted": 0, "angle_from_the_leaving_atom": 64}, {"atoms": "Ge2–O14", "group": "O(C)(O)", "length_ang": 3.24, "bond_order": 0.06, "charge": -0.37, "hydrogen_bonds_accepted": 0, "angle_from_the_leaving_atom": 88}], "other_changing_bonds": [{"atoms": "Si11–O13", "length_ang": 2.376, "bond_order": 0.22}, {"atoms": "O13–O14", "length_ang": 1.707, "bond_order": 0.64}]}, "the products' complex"], "barrier_at_25_C_kJ_per_mol": {"ωB97M-V": 92.8, "PBE0-D3(BJ)": 83.7, "r²SCAN-D4": 53.7, "LC-ωPBE-D3(BJ)": 120.5, "ωB97M-V in C-PCM": 89.6}}, "net_reaction": {"about": "That bond's reaction with the neutral reagent, between separate molecules in the continuum with no explicit water, each at 1 mol/L but for water, which is pure. The path's own products may differ from these, as by taking up water. Against eight measured equilibria, ωB97M-V's net reactions are 28 kJ/mol (109%) too favourable for the four in which HF replaces a borate's OH, and 6 (47%) off on average for the rest.", "smiles": "CC(=O)OO + [OH][Ge]1([OH])[SiH]2[SiH2][SiH]3[SiH2][SiH]([SiH2]2)[SiH2][SiH]1[SiH2]3 >> CC(=O)O + [OH][Ge]1([OH])[O][SiH]2[SiH2][SiH]3[SiH2][SiH]([SiH2]2)[SiH2][SiH]1[SiH2]3", "free_energy_at_25_C_kJ_per_mol": {"ωB97M-V": -434.7, "PBE0-D3(BJ)": -411.4, "r²SCAN-D4": -418.3, "LC-ωPBE-D3(BJ)": -429.1, "ωB97M-V in C-PCM": -432.6}, "energy_without_thermal_terms_by_ωB97M-V_kJ_per_mol": -439.5}, "other_saddles_or_held_points": {"about": "These are the structures' own B3LYP-D4 energies, with no thermal terms, above the reactants' complex. None is on the paths above.", "list": [{"between": ["the products' complex", "an intermediate with the bond whole"], "is_a_saddle": true, "energy_kJ_per_mol": 83.3, "changing_bonds_ang": ["Ge–Si 2.54", "Ge–O 2.62", "O–O 1.58"]}, {"between": ["the reactants' complex", "an intermediate with the bond whole"], "is_a_saddle": true, "energy_kJ_per_mol": 87.0, "changing_bonds_ang": ["Si–O 2.47"]}]}, "starts_in_the_search": 7694, "series": ["M(OH)₂–M′ in a ten-atom cage, as on a (100) face, in which what changes is the elements", "Ge(OH)₂–Si on an edge of a ten-atom cage cut from silicon and capped with H, as on a (100) face, with Si elsewhere with each etchant"], "structures_ang": {"the separate cluster": ["O -2.198 -2.727 1.485", "Ge -1.916 -1.319 0.348", "O -3.516 -1.257 -0.515", "Si -0.273 -1.853 -1.322", "Si -0.174 -0.021 -2.785", "Si 0.356 1.934 -1.593", "Si 2.417 1.643 -0.508", "Si 2.276 -0.149 1.003", "Si 1.761 -2.113 -0.180", "Si 0.639 0.331 2.619", "Si -1.435 0.696 1.580", "Si -1.289 2.433 0.008", "H -1.466 -2.836 2.113", "H -4.217 -0.875 0.037", "H -0.671 -3.104 -2.027", "H -1.481 0.137 -3.478", "H 0.873 -0.263 -3.816", "H 0.453 3.072 -2.554", "H 3.480 1.367 -1.514", "H 2.782 2.889 0.221", "H 3.588 -0.330 1.689", "H 2.848 -2.399 -1.156", "H 1.662 -3.266 0.757", "H 1.040 1.547 3.379", "H 0.518 -0.799 3.580", "H -2.514 0.940 2.577", "H -2.611 2.622 -0.649", "H -0.929 3.701 0.702"], "the reactants' complex": ["O -0.147 1.792 -1.034", "Ge 0.191 0.461 0.175", "O 1.345 1.207 1.381", "Si -1.945 -0.112 1.113", "Si -3.227 -0.779 -0.736", "Si -2.179 -2.568 -1.843", "Si -1.928 -4.348 -0.332", "Si -0.571 -3.690 1.468", "Si -1.587 -1.895 2.594", "Si 1.548 -3.081 0.658", "Si 1.340 -1.348 -0.908", "Si -0.064 -1.975 -2.680", "O 2.843 3.004 0.256", "O 3.758 2.200 -0.494", "C 3.387 2.019 -1.781", "C 4.465 1.309 -2.541", "O 2.330 2.405 -2.238", "O -0.022 2.301 3.409", "O -1.828 4.002 2.295", "O -2.083 3.553 -0.387", "H 0.679 2.112 -1.454", "H 0.865 1.633 2.145", "H -2.537 1.067 1.797", "H -4.575 -1.215 -0.280", "H -3.398 0.378 -1.656", "H -3.043 -3.000 -2.980", "H -1.310 -5.513 -1.024", "H -3.264 -4.767 0.176", "H -0.415 -4.829 2.420", "H -2.894 -2.338 3.151", "H -0.729 -1.440 3.721", "H 2.422 -2.639 1.779", "H 2.185 -4.260 0.008", "H 2.667 -0.878 -1.390", "H 0.518 -3.141 -3.400", "H -0.184 -0.845 -3.642", "H -1.949 3.821 1.327", "H 5.007 2.062 -3.136", "H 5.173 0.804 -1.872", "H 3.999 0.590 -3.229", "H 0.536 2.836 3.994", "H 2.268 2.301 0.720", "H -2.701 3.855 2.689", "H -0.679 2.936 3.020", "H -2.906 3.088 -0.599", "H -1.362 2.928 -0.659"], "saddle 1": ["O -0.991 -2.289 -0.157", "Ge 0.650 -1.325 0.148", "O 1.780 -2.443 -0.713", "Si 0.941 -1.333 2.537", "Si 3.194 -0.739 2.833", "Si 3.585 1.335 1.802", "Si 2.223 2.925 2.860", "Si -0.026 2.389 2.459", "Si -0.508 0.295 3.408", "Si -0.443 2.445 0.144", "Si 0.797 0.795 -0.966", "Si 3.069 1.299 -0.492", "O -1.766 0.034 -1.781", "O -2.192 1.069 -2.671", "C -2.239 0.685 -3.942", "C -2.652 1.801 -4.857", "O -1.973 -0.453 -4.313", "O -1.272 -2.657 -2.644", "O -3.009 -0.808 0.242", "O -0.789 -4.844 1.172", "H -1.833 -1.751 0.135", "H 1.927 -3.274 -0.233", "H 0.637 -2.701 3.039", "H 3.491 -0.646 4.288", "H 4.054 -1.801 2.244", "H 5.021 1.693 1.987", "H 2.492 2.942 4.325", "H 2.511 4.282 2.320", "H -0.906 3.404 3.110", "H -0.327 0.356 4.884", "H -1.916 -0.097 3.124", "H -1.902 2.366 -0.099", "H 0.040 3.765 -0.353", "H 0.714 0.734 -2.442", "H 3.963 0.321 -1.175", "H 3.390 2.649 -1.039", "H -1.996 -3.251 -2.896", "H -2.854 2.730 -4.308", "H -1.848 1.970 -5.590", "H -3.552 1.491 -5.410", "H -1.539 -1.760 -2.967", "H -1.127 -2.493 -1.172", "H -2.664 -0.286 -0.571", "H -2.925 -0.215 1.004", "H -0.337 -4.626 2.001", "H -0.895 -3.981 0.725"], "intermediate 1": ["O -0.999 -2.563 0.445", "Ge 0.519 -1.303 0.357", "O 1.586 -2.312 -0.717", "Si 1.239 -1.310 2.661", "Si 3.459 -0.556 2.688", "Si 3.511 1.529 1.620", "Si 2.244 2.985 2.952", "Si -0.006 2.329 2.825", "Si -0.227 0.176 3.734", "Si -0.716 2.485 0.587", "Si 0.127 0.799 -0.810", "Si 2.514 1.387 -0.509", "O -1.541 -0.034 -1.188", "O -2.296 0.661 -2.209", "C -2.326 0.003 -3.374", "C -3.085 0.770 -4.414", "O -1.799 -1.084 -3.557", "O -1.640 -3.356 -1.913", "O 1.080 -1.877 -3.445", "O -3.062 -1.018 0.866", "H -1.827 -2.067 0.756", "H 1.927 -3.117 -0.296", "H 1.089 -2.704 3.166", "H 3.932 -0.463 4.097", "H 4.308 -1.555 1.982", "H 4.927 2.002 1.568", "H 2.710 2.965 4.367", "H 2.367 4.385 2.455", "H -0.843 3.256 3.645", "H 0.089 0.213 5.189", "H -1.622 -0.322 3.580", "H -2.207 2.522 0.563", "H -0.240 3.810 0.093", "H 0.259 1.129 -2.262", "H 3.408 0.504 -1.324", "H 2.682 2.752 -1.105", "H -1.735 -2.536 -2.447", "H -3.505 1.702 -4.016", "H -2.395 0.995 -5.242", "H -3.887 0.127 -4.805", "H -2.514 -3.776 -1.927", "H -1.248 -2.917 -0.487", "H 1.271 -2.105 -2.510", "H 0.156 -1.574 -3.440", "H -3.007 -0.466 1.662", "H -2.679 -0.472 0.139"], "saddle 2": ["O -1.115 -2.513 0.489", "Ge 0.408 -1.218 0.407", "O 1.500 -2.252 -0.635", "Si 1.153 -1.340 2.718", "Si 3.396 -0.669 2.640", "Si 3.491 1.404 1.549", "Si 2.329 2.914 2.919", "Si 0.056 2.333 2.937", "Si -0.215 0.188 3.852", "Si -0.760 2.519 0.741", "Si 0.128 1.019 -0.836", "Si 2.510 1.383 -0.595", "O -1.269 -0.032 -1.323", "O -2.172 0.597 -2.343", "C -2.249 -0.117 -3.463", "C -3.148 0.537 -4.471", "O -1.658 -1.172 -3.648", "O -1.556 -3.382 -1.904", "O 1.218 -1.621 -3.329", "O -3.122 -0.829 0.734", "H -1.942 -1.986 0.723", "H 1.841 -3.051 -0.202", "H 0.978 -2.736 3.211", "H 3.954 -0.549 4.015", "H 4.180 -1.705 1.912", "H 4.922 1.822 1.456", "H 2.885 2.896 4.301", "H 2.468 4.303 2.394", "H -0.694 3.296 3.798", "H 0.132 0.213 5.300", "H -1.634 -0.249 3.728", "H -2.247 2.405 0.773", "H -0.447 3.911 0.299", "H 0.114 1.712 -2.172", "H 3.301 0.433 -1.434", "H 2.775 2.742 -1.164", "H -1.600 -2.589 -2.481", "H -3.619 1.446 -4.079", "H -2.541 0.783 -5.356", "H -3.915 -0.190 -4.775", "H -2.417 -3.817 -1.999", "H -1.302 -2.892 -0.442", "H 1.361 -1.921 -2.405", "H 0.263 -1.439 -3.378", "H -3.055 -0.261 1.518", "H -2.683 -0.326 0.019"], "the products' complex": ["O 1.061 -2.726 1.170", "Ge 0.801 -1.478 -0.092", "O -0.124 -0.167 0.773", "Si -0.320 -2.089 -2.110", "Si 0.710 -0.771 -3.755", "Si 0.205 1.493 -3.399", "Si -2.121 1.677 -3.676", "Si -3.215 0.592 -1.905", "Si -2.617 -1.682 -1.813", "Si -2.672 1.742 0.068", "Si -0.383 1.457 0.507", "Si 0.834 2.354 -1.301", "O 2.420 -0.797 -0.411", "O 3.404 0.851 1.562", "C 2.834 1.432 2.486", "C 2.860 2.924 2.645", "O 2.177 0.792 3.431", "O 2.272 -1.795 3.383", "O -1.283 -3.934 1.745", "O -2.019 -1.409 2.451", "H 0.235 -3.243 1.382", "H -1.369 -0.941 1.883", "H -0.053 -3.539 -2.301", "H 2.173 -1.035 -3.735", "H 0.174 -1.169 -5.085", "H 0.893 2.287 -4.459", "H -2.530 3.109 -3.688", "H -2.510 1.073 -4.980", "H -4.691 0.641 -2.122", "H -3.045 -2.291 -0.526", "H -3.315 -2.395 -2.919", "H -3.489 1.233 1.204", "H -2.977 3.188 -0.119", "H 0.011 2.192 1.739", "H 0.464 3.799 -1.323", "H 2.305 2.264 -1.112", "H 2.779 -0.286 0.351", "H 1.991 3.283 3.211", "H 2.909 3.404 1.659", "H 3.773 3.189 3.205", "H 1.834 -2.171 2.574", "H 2.242 -0.223 3.336", "H -1.672 -3.080 2.062", "H -1.255 -4.509 2.524", "H 3.186 -2.119 3.354", "H -2.886 -1.126 2.125"], "saddle 3": ["O 1.543 0.452 2.235", "Ge 0.683 0.682 0.494", "O 1.177 2.463 0.538", "Si -1.349 -0.344 1.309", "Si -0.628 -2.103 2.688", "Si 0.809 -3.528 1.491", "Si -0.438 -4.425 -0.287", "Si -1.138 -2.699 -1.721", "Si -2.536 -1.276 -0.480", "Si 0.819 -1.735 -2.590", "Si 2.056 -0.750 -0.858", "Si 2.710 -2.466 0.604", "O -0.708 1.273 -1.078", "O -0.327 1.509 -2.446", "C 0.182 2.711 -2.711", "C 0.447 2.886 -4.177", "O 0.399 3.562 -1.858", "O 0.239 1.849 3.888", "O -2.300 3.064 0.274", "O -0.482 3.488 2.268", "H 2.465 0.751 2.235", "H 0.238 3.236 1.604", "H -2.190 0.600 2.093", "H 0.018 -1.600 3.929", "H -1.805 -2.922 3.101", "H 1.252 -4.640 2.384", "H -1.622 -5.153 0.253", "H 0.388 -5.405 -1.047", "H -1.922 -3.295 -2.844", "H -3.199 -0.257 -1.334", "H -3.613 -2.153 0.069", "H 1.635 -2.852 -3.150", "H 0.538 -0.794 -3.702", "H 3.238 -0.006 -1.378", "H 3.576 -1.937 1.692", "H 3.499 -3.491 -0.139", "H 0.887 2.895 -0.297", "H -0.221 3.676 -4.554", "H 1.484 3.226 -4.308", "H 0.276 1.960 -4.739", "H -0.456 1.314 4.305", "H 0.808 1.221 3.266", "H -3.142 2.600 0.393", "H -1.761 2.472 -0.311", "H -0.227 2.642 3.152", "H -1.304 3.299 1.744"], "intermediate 2": ["O 1.274 0.525 -2.021", "Ge -0.412 0.607 -0.365", "O -0.354 2.389 -0.839", "Si 1.179 -0.353 1.153", "Si -0.129 -1.658 2.606", "Si -1.448 -3.175 1.386", "Si -0.008 -4.587 0.181", "Si 1.267 -3.310 -1.323", "Si 2.562 -1.811 -0.059", "Si -0.220 -2.310 -2.844", "Si -1.710 -0.907 -1.700", "Si -2.928 -2.179 -0.146", "O -1.891 0.891 0.890", "O -1.461 1.608 2.066", "C -1.719 2.928 2.027", "C -1.300 3.590 3.305", "O -2.199 3.491 1.060", "O -0.093 2.386 -3.594", "O 3.358 1.974 -1.084", "O 1.752 3.622 0.404", "H 0.918 1.043 -2.776", "H 0.950 3.215 -0.009", "H 1.951 0.694 1.874", "H 0.785 -2.461 3.467", "H -0.968 -0.816 3.497", "H -2.241 -3.992 2.351", "H 0.895 -5.306 1.122", "H -0.803 -5.604 -0.562", "H 2.185 -4.215 -2.076", "H 3.340 -2.620 0.922", "H 3.536 -1.077 -0.907", "H 0.488 -1.587 -3.931", "H -1.013 -3.406 -3.470", "H -2.592 -0.140 -2.621", "H -3.637 -3.275 -0.866", "H -3.950 -1.350 0.543", "H -1.131 2.836 -0.448", "H -0.435 4.234 3.081", "H -1.026 2.862 4.078", "H -2.122 4.231 3.655", "H -0.898 2.035 -4.004", "H -0.340 2.557 -2.656", "H 2.067 1.040 -1.712", "H 2.884 2.587 -0.468", "H 1.710 3.359 1.336", "H 3.930 1.434 -0.519"], "saddle 4": ["O 1.269 0.373 -1.871", "Ge 0.170 0.656 -0.098", "O 0.434 2.444 -0.283", "Si 1.663 -0.629 1.265", "Si 0.318 -1.637 2.904", "Si -1.341 -2.990 1.934", "Si -0.294 -4.575 0.551", "Si 0.856 -3.473 -1.176", "Si 2.584 -2.246 -0.164", "Si -0.695 -2.194 -2.395", "Si -1.777 -0.617 -1.006", "Si -2.917 -1.850 0.615", "O -1.465 0.793 0.881", "O -1.704 1.567 2.384", "C -1.750 2.867 2.312", "C -2.180 3.512 3.611", "O -1.488 3.536 1.308", "O 0.289 1.776 -3.903", "O 1.618 3.634 -2.366", "O 3.554 1.721 -1.899", "H 0.836 0.814 -2.661", "H 3.965 1.827 -1.027", "H 2.701 0.260 1.857", "H 1.186 -2.516 3.737", "H -0.273 -0.606 3.796", "H -2.056 -3.701 3.035", "H 0.664 -5.396 1.345", "H -1.319 -5.491 -0.021", "H 1.463 -4.488 -2.087", "H 3.405 -3.193 0.642", "H 3.476 -1.605 -1.165", "H -0.069 -1.566 -3.587", "H -1.740 -3.142 -2.885", "H -2.644 0.274 -1.822", "H -3.774 -2.894 -0.020", "H -3.795 -0.977 1.435", "H -0.273 2.907 0.229", "H -3.193 3.919 3.463", "H -1.503 4.349 3.834", "H -2.196 2.799 4.445", "H -0.673 1.894 -3.861", "H 0.669 2.603 -3.525", "H 2.179 0.796 -1.826", "H 1.143 3.299 -1.558", "H 3.072 2.565 -2.063", "H 1.601 4.601 -2.315"]}, "run_times": ["search by a learned potential (OrbMol-v2) plus a model of solvation (46 atoms): 1,354 s on 32 vCPUs (AMD EPYC).", "convergence of saddles, with the descents to their ends, by B3LYP-D4 in C-PCM water, in PySCF, 7 runs (46 atoms): 2,324 to 9,381 s each on 32 vCPUs (AMD EPYC, Intel Xeon).", "relaxation of the lowest candidates by B3LYP-D4 in C-PCM water, in PySCF, 4 runs (46 atoms): 2,568 to 3,266 s each on 32 vCPUs (AMD EPYC).", "vibrations by B3LYP-D4 in C-PCM water, in PySCF, 34 runs (28 to 46 atoms): 987 to 4,156 s each on 32 vCPUs (AMD EPYC, Intel Xeon).", "def2-TZVPD single points in PySCF, in four functionals in SMD water, and in ωB97M-V also in C-PCM and a vacuum, 10 runs (46 atoms): 1,812 to 2,967 s each on 16 vCPUs (AMD EPYC, Intel Xeon).", "search by a learned potential (OrbMol-v2) plus a model of solvation, 3 runs (18 to 29 atoms): 569 to 756 s each on 16 vCPUs (AMD EPYC, Intel Xeon).", "relaxation of the lowest candidates by B3LYP-D4 in C-PCM water, in PySCF, 2 runs (28 to 29 atoms): 599 to 940 s each on 16 vCPUs (AMD EPYC).", "relaxation of the lowest candidates by B3LYP-D4 in C-PCM water, in PySCF, 3 runs (8 to 18 atoms): 30 to 246 s each on 4 vCPUs (AMD EPYC).", "vibrations by B3LYP-D4 in C-PCM water, in PySCF (18 atoms): 214 s on 16 vCPUs (AMD EPYC).", "search by a learned potential (OrbMol-v2) plus a model of solvation, 2 runs (8 to 9 atoms): 22 to 279 s each on 4 vCPUs (AMD EPYC).", "vibrations by B3LYP-D4 in C-PCM water, in PySCF, 2 runs (8 to 9 atoms): 50 to 58 s each on 4 vCPUs (AMD EPYC).", "def2-TZVPD single points in PySCF, in four functionals in SMD water, and in ωB97M-V also in C-PCM and a vacuum, 2 runs (28 to 29 atoms): 916 to 947 s each on 8 vCPUs (AMD EPYC).", "def2-TZVPD single points in PySCF, in four functionals in SMD water, and in ωB97M-V also in C-PCM and a vacuum, 3 runs (8 to 18 atoms): 44 to 325 s each on 4 vCPUs (AMD EPYC)."]}